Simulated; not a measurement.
{"formula": "TiTaO4", "space_group": "I4_1md", "property": "surface energy and band edges", "of": {"face": "(1 0 1)", "terminations": ["half a plane of Ti, with O at 0.84 Å beneath it as cut", "half a plane of Ti, with O at 0.96 Å beneath it as cut"]}, "method": {"name": "r²SCAN+U (U = 1.4 eV on Ti) on a slab", "program": "dft"}, "notes": ["Those differ slightly, which adds to the error of any difference between the runs, and can by itself fail a check.", "The cut leaves half of one plane on each side, and a face that ends in a whole plane can have very different values.", "The cut breaks 13.2 Ti–O (1.99 to 2.11 Å) and 3.3 Ta–O (2.03 Å) bonds per nm², for the two new faces together.", "The slab's two sides differ, so its energy and stress are their means, and any pair of numbers is in the order of the terminations.", "With a U, the d or f electrons at a face may have several states, and no other was sought.", "The slab is bare and stoichiometric. A learned potential (PET-OMat) chose its cut.", "The values leave out spin–orbit coupling.", "The remaining notes are on the crystal's structure and ground state.", "r²SCAN+U can choose the wrong magnetic order, or give one to a crystal that really has none.", "A U can give moments to a compound with one d electron that really has none, as it does the metal SrVO₃, and VO₂, whose ions really pair."], "caution": "Some of these results are doubtful; see the notes after them.", "values": {"mean_surface_energy_J_per_m2": null, "ionisation_energy_eV": null, "electron_affinity_eV": null}, "structure": {"cell": {"a": 6.654, "c": 6.193}, "sites": [["Ti", "4a", 0, 0, 0], ["Ta", "4a", 0, 0, 0.4888], ["O", "8b", 0, 0.198, 0.7374], ["O", "8b", 0, 0.2017, 0.2633]], "relaxed_in": "r²SCAN+U (U = 1.4 eV on Ti)", "starting_structure": "a calculated one from the Materials Project", "slab": {"atoms": 144, "thickness_A": 27.2, "surface_cell": {"a": 5.63, "b": 10.97, "gamma": 101.7}}}, "ground_state": {"method": "r²SCAN+U", "program": "dft", "energy_above_hull_meV_per_atom": 0, "magnetic_order": "antiferromagnetic"}, "notes_on_the_results": {"notes": ["As cut, the slab has an electric field inside, from a polar cut or from charge that passes between its sides, and it wasn't relaxed. Another termination of this face needn't have one. Such a field tilts a slab's levels, and makes its energy depend on its thickness. So its figures are unreliable, and none is given as a value."], "on_the_method": {"known_error": "None applies, since it gives no value."}}, "run_times": {"this_property": ["The learned potential PET-OMat, first guess at the structure, which DFT may not use (24 atoms): 11 s on 4 vCPUs (AMD EPYC).", "The learned potential PET-OMat, screening and relaxations of candidate slabs, 6 runs: from 8 s (at most 96 atoms) to 6.9 min (at most 200 atoms, 5 faces) on 16 vCPUs, summing to 18 min.", "r²SCAN+U relaxation in a fixed cell, 9 runs (spin-polarised): from 36 s (24 atoms, 48 k-points, 6 steps) to 19 min (144 atoms, 9 k-points, cell with vacuum, 7 steps) on 16 vCPUs, summing to 55 min.", "r²SCAN+U relaxation in a fixed cell, 3 runs (spin-polarised): from 5.6 min (24 atoms, 775 k-points, 6 steps) to 1.7 h (192 atoms, 12 k-points, cell with vacuum, 12 steps) on 32 vCPUs, summing to 2.7 h.", "r²SCAN+U single point, 19 runs (spin-polarised): from 12 s (24 atoms, 48 k-points) to 24 min (144 atoms, 8 k-points, cell with vacuum) on 16 vCPUs, summing to 79 min.", "r²SCAN+U single point, 3 runs (spin-polarised, cell with vacuum): from 11 min (72 atoms, 100 k-points) to 37 min (144 atoms, 50 k-points) on 32 vCPUs, summing to 85 min.", "r²SCAN+U single point with band energies, 2 runs (spin-polarised, cell with vacuum): 5.7 min (120 atoms, 8 k-points, bands at 22 k-points) and 13 min (144 atoms, 16 k-points, bands at 14 k-points) on 16 vCPUs (AMD EPYC).", "r²SCAN+U single point with band energies (24 atoms, 30 k-points, bands at 1 k-point, spin-polarised): 19 s on 4 vCPUs (AMD EPYC).", "r²SCAN+U single point with band energies (192 atoms, 25 k-points, bands at 14 k-points, spin-polarised, cell with vacuum): 28 min on 32 vCPUs (Intel Xeon).", "HSE06 single point with band energies (24 atoms, 30 k-points, bands at 3 k-points, spin-polarised): 1.7 min on 16 vCPUs (AMD EPYC).", "HSE06 single point, 2 runs (4 k-points, spin-polarised, cell with vacuum): 1.8 h (96 atoms) and 5.8 h (120 atoms) on 32 vCPUs (AMD EPYC).", "HSE06 single point, unfinished (72 atoms, 6 k-points, spin-polarised, cell with vacuum): 20 h on 16 vCPUs (AMD EPYC).", "r²SCAN+U single point, with its SCF unconverged (192 atoms, 4 k-points, spin-polarised, cell with vacuum): 59 min on 32 vCPUs (Intel Xeon).", "r²SCAN+U single point (192 atoms, 4 k-points, spin-polarised, cell with vacuum): 15 h on 32 vCPUs (Intel Xeon).", "HSE06 single point, with its SCF unconverged (120 atoms, 4 k-points, spin-polarised, cell with vacuum): 42 min on 32 vCPUs (Intel Xeon).", "Together these used 1288 vCPU-hours.", "These runs were for 5 cuts of its faces together."]}}